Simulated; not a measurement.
{"material": "amorphous SiO₂/largely crystalline HfO₂ with an oxide layer of 75% Ca and 25% Na", "family": "dipole layers between amorphous silica and largely crystalline hafnia", "design": {"dopant": "Ca", "codopant": "Na", "share": 25}, "added_cations_1e14_per_cm2": {"Ca": 5.44, "Na": 1.81}, "method": "Learned potentials made this structure. NEP89 quenched the two films, and PET-MAD relaxed them, and then, with every mass set to 25 u, melted the middle of the stack at 5000 K, held it at 3200 K for 4.5 ps, cooled it to 1400 K in 9 ps and then to 100 K, and relaxed it. r²SCAN at 500 eV (PAW, Γ point, dipole correction) then relaxed it for up to 12 steps, towards 0.12 eV/Å. Atoms tagged 0 stayed where the potentials put them, and those tagged 2 moved as one body. The undoped stacks' and crystalline oxides' values were calculated beforehand in the DFT code, with the same PAW files. A threshold shift is the vacuum step of a blank, which is the same stack with a layer of HfO₂, less this stack's.", "check_against_measurements": "This method missed its check: for six elements, differences between mean shifts were 0.32 V off, where 0.25 was allowed and predicting no change gives 0.44. That supports a large change's direction, and not its size. The other quantities are unchecked. No measured shift was compared for Ca. No measured shift was compared for Na.", "limits": "There is no silicon channel, gate metal or fixed charge, and the layer was put at the interface by hand. The potentials have no explicit long-range electrostatics. PET-MAD's energies favour large dipoles more than r²SCAN's do, so it probably exaggerates differences between layers. The slab's free faces can set its gap. The melt's height is fixed by an assumed volume for each oxide, which the added thickness mostly repeats.", "note": "This is one small glass. Its step scatters from glass to glass by 0.6 to 1.2 V, depending on the layer, so only the mean of many is a prediction. A state's shares are as the DFT code divides it among the atoms, and another division would give other shares.", "zero_of_the_shifts": "The blank only adds HfO₂ to HfO₂, which should shift nothing, yet its vacuum step lies 0.26 ± 0.05 V from that of the stack with no layer, for an unknown cause. So the zero of these shifts is unsure by about that much, and those from the blank were mostly more negative than the measured ones.", "threshold_shift_of_all_cells_V": {"mean": -1.138, "standard_error": 0.086, "cells": 128, "mean_from_the_stack_with_no_layer": -0.874}, "r2SCAN": {"vacuum_step_hafnia_less_silica_eV": 0.882, "slab_gap_eV": 3.183, "highest_filled_state_shares": {"Si": 0.02, "O": 0.94, "Hf": 0.01, "Ca": 0.02, "Na": 0.01}, "lowest_empty_state_shares": {"Si": 0.27, "O": 0.68, "Hf": 0.0, "Ca": 0.03, "Na": 0.02}, "threshold_shift_V": -2.149, "largest_force_left_eV_per_angstrom": 0.08, "dopants": {"Ca": {"effective_coordination_number": 4.59, "oxygen_bond_angstrom": 2.3, "share_of_its_oxygens_on_Si": 0.57, "share_of_its_oxygens_on_Hf": 0.48}, "Na": {"effective_coordination_number": 3.88, "oxygen_bond_angstrom": 2.367, "share_of_its_oxygens_on_Si": 1.0, "share_of_its_oxygens_on_Hf": 0.12}}, "Si_O_Si_bridges": 42, "oxygens_on_one_Si": 12, "O_O_bonds": 0}, "structure_from_the_learned_potentials": {"cell_angstrom": [10.5, 10.5, 28.0], "elements": "Si O Si O O O O O O Si O O Si O O O Si O O O Si O O O Si O O O O O Si O Si Si Si Si Si Si O O O O O Si Si O O O Si O O Si O Si Si O O Si O Si O O O O Si O O O O O Si O O O O Hf O O O O Hf O O Hf O Hf Hf O O O O O Hf O Hf O Hf O Hf Hf Hf O Hf O Hf O Hf O Hf O O Hf O O Hf O Hf O O O O O O Hf Hf Hf Hf O O O O Hf O O O O O O O O O Hf O O Ca Na Ca Na O Ca Ca O O O Ca Ca O O O", "tags": "110101100111101110000000111110101111000111001001001010011001101110010001122221121222121211112112111212122211222112112211121112211222222211112212111111111111111", "positions_angstrom": [[1.407, 6.24, 12.428], [1.152, 2.752, 9.564], [9.562, 9.841, 6.308], [0.507, 6.189, 11.008], [8.583, 8.67, 5.7], [0.315, 6.607, 13.601], [2.146, 4.89, 12.667], [3.155, 3.699, 7.863], [9.185, 4.072, 5.603], [2.738, 4.823, 15.672], [2.208, 0.357, 9.575], [10.235, 0.454, 10.302], [7.639, 8.051, 9.531], [2.905, 9.26, 7.595], [3.548, 8.828, 10.208], [5.93, 3.067, 9.925], [2.362, 9.271, 9.181], [1.441, 1.63, 7.298], [7.373, 2.01, 5.782], [2.531, 6.176, 7.313], [7.741, 3.559, 6.234], [5.068, 5.57, 7.592], [2.299, 7.861, 5.372], [6.284, 1.317, 8.054], [1.118, 1.291, 10.395], [4.61, 7.22, 11.895], [9.695, 2.929, 13.18], [5.697, 5.029, 11.539], [8.371, 0.732, 12.179], [8.574, 0.166, 7.324], [8.301, 2.142, 13.098], [7.752, 3.458, 7.889], [3.527, 8.424, 11.844], [7.031, 2.449, 8.94], [5.929, 3.418, 11.548], [8.641, 0.421, 10.626], [7.122, 0.737, 6.797], [2.515, 6.272, 5.695], [0.587, 4.054, 7.318], [1.738, 1.552, 11.827], [4.816, 2.59, 12.282], [3.903, 5.76, 9.698], [2.121, 0.061, 5.394], [1.067, 1.28, 5.729], [9.966, 8.078, 13.575], [4.037, 5.784, 5.218], [10.129, 0.573, 5.395], [1.018, 8.439, 9.603], [3.575, 5.255, 8.147], [0.416, 9.106, 6.819], [7.388, 3.206, 12.208], [7.108, 8.424, 6.398], [9.92, 8.408, 11.92], [5.492, 5.781, 6.032], [1.964, 9.177, 6.269], [7.817, 9.582, 10.128], [3.762, 9.75, 12.681], [1.657, 3.068, 8.035], [7.347, 8.009, 7.958], [5.15, 6.29, 10.685], [9.077, 7.327, 9.718], [6.373, 9.893, 6.239], [2.16, 7.678, 12.25], [3.397, 6.267, 15.338], [10.423, 7.66, 10.564], [0.985, 2.749, 5.02], [1.237, 5.369, 5.147], [8.179, 1.757, 9.815], [6.233, 7.219, 5.766], [6.572, 4.59, 5.706], [0.334, 4.105, 5.718], [7.664, 1.572, 14.476], [1.807, 9.688, 17.067], [2.387, 8.191, 21.159], [0.624, 3.258, 22.974], [4.136, 7.077, 21.446], [5.881, 5.671, 20.96], [0.554, 1.566, 19.14], [4.188, 1.479, 19.299], [7.64, 0.451, 22.911], [5.87, 0.127, 18.732], [4.132, 3.262, 22.973], [0.63, 0.448, 22.917], [4.129, 1.826, 21.448], [9.155, 4.094, 17.021], [0.636, 7.074, 21.453], [9.459, 5.378, 18.797], [7.627, 3.26, 22.97], [0.715, 4.342, 18.628], [9.435, 6.828, 17.306], [3.462, 3.529, 15.015], [4.169, 6.78, 19.284], [9.378, 4.41, 22.547], [9.219, 1.588, 17.28], [5.853, 5.556, 18.841], [2.374, 0.414, 20.962], [9.369, 0.256, 18.873], [4.22, 4.226, 19.311], [7.576, 2.934, 17.704], [2.378, 4.409, 22.548], [2.344, 0.294, 18.727], [5.879, 2.942, 21.152], [0.574, 8.232, 17.806], [4.128, 5.701, 22.914], [0.626, 1.824, 21.445], [4.142, 8.509, 22.974], [7.683, 8.152, 17.68], [0.746, 1.607, 15.455], [5.881, 4.411, 22.542], [7.635, 8.51, 22.972], [5.886, 8.194, 21.151], [4.087, 7.977, 16.918], [5.938, 4.146, 17.312], [9.379, 5.67, 20.967], [2.425, 5.604, 18.898], [7.623, 9.5, 19.195], [9.389, 9.662, 22.543], [9.389, 8.192, 21.159], [5.914, 7.019, 17.284], [2.459, 1.93, 17.475], [4.153, 9.27, 15.506], [0.64, 8.507, 22.98], [6.51, 9.621, 16.961], [4.227, 2.957, 17.773], [0.523, 2.751, 17.09], [7.631, 1.826, 21.441], [5.888, 9.659, 22.543], [7.63, 6.815, 19.268], [0.595, 9.54, 19.283], [5.883, 0.417, 20.96], [7.627, 5.703, 22.919], [7.635, 7.077, 21.447], [4.132, 0.451, 22.916], [2.377, 2.938, 21.162], [9.384, 0.417, 20.956], [2.372, 5.666, 20.964], [7.704, 4.296, 19.151], [4.136, 9.539, 18.43], [0.578, 6.795, 19.359], [1.088, 4.465, 15.653], [0.63, 5.699, 22.924], [2.387, 9.66, 22.548], [7.596, 1.571, 19.27], [9.378, 2.944, 21.154], [9.432, 0.274, 15.36], [9.895, 4.078, 11.121], [5.801, 0.329, 15.259], [4.337, 5.113, 13.507], [2.272, 7.136, 17.514], [2.2, 10.163, 14.845], [9.551, 5.612, 15.29], [0.27, 9.278, 14.275], [6.417, 7.14, 10.105], [8.666, 7.666, 14.398], [1.456, 2.962, 13.708], [3.892, 0.934, 11.282], [9.383, 9.384, 17.268], [5.826, 1.621, 17.252], [3.04, 4.586, 17.27]]}, "structure_after_r2SCAN": {"cell_angstrom": [10.5, 10.5, 28.0], "elements": "Si O Si O O O O O O Si O O Si O O O Si O O O Si O O O Si O O O O O Si O Si Si Si Si Si Si O O O O O Si Si O O O Si O O Si O Si Si O O Si O Si O O O O Si O O O O O Si O O O O Hf O O O O Hf O O Hf O Hf Hf O O O O O Hf O Hf O Hf O Hf Hf Hf O Hf O Hf O Hf O Hf O O Hf O O Hf O Hf O O O O O O Hf Hf Hf Hf O O O O Hf O O O O O O O O O Hf O O Ca Na Ca Na O Ca Ca O O O Ca Ca O O O", "tags": "110101100111101110000000111110101111000111001001001010011001101110010001122221121222121211112112111212122211222112112211121112211222222211112212111111111111111", "positions_angstrom": [[1.523, 6.222, 12.293], [1.158, 2.748, 9.557], [9.562, 9.841, 6.308], [0.608, 6.182, 10.878], [8.583, 8.67, 5.7], [0.417, 6.545, 13.461], [2.29, 4.883, 12.472], [3.155, 3.699, 7.863], [9.185, 4.072, 5.603], [2.897, 4.761, 15.524], [2.252, 0.366, 9.541], [10.282, 0.441, 10.264], [7.694, 8.022, 9.52], [2.905, 9.26, 7.595], [3.62, 8.827, 10.154], [5.967, 3.064, 9.914], [2.408, 9.278, 9.175], [1.441, 1.63, 7.298], [7.373, 2.01, 5.782], [2.531, 6.176, 7.313], [7.741, 3.559, 6.234], [5.068, 5.57, 7.592], [2.299, 7.861, 5.372], [6.284, 1.317, 8.054], [1.159, 1.278, 10.377], [4.703, 7.232, 11.859], [9.806, 2.97, 13.054], [5.731, 5.0, 11.509], [8.449, 0.738, 12.155], [8.574, 0.166, 7.324], [8.416, 2.179, 13.047], [7.752, 3.458, 7.889], [3.615, 8.426, 11.792], [7.055, 2.432, 8.94], [6.002, 3.395, 11.54], [8.695, 0.396, 10.609], [7.122, 0.737, 6.797], [2.515, 6.272, 5.695], [0.587, 4.054, 7.318], [1.81, 1.521, 11.791], [4.935, 2.516, 12.276], [3.927, 5.767, 9.688], [2.121, 0.061, 5.394], [1.067, 1.28, 5.729], [10.059, 8.009, 13.484], [4.037, 5.784, 5.218], [10.129, 0.573, 5.395], [1.06, 8.454, 9.544], [3.575, 5.255, 8.147], [0.416, 9.106, 6.819], [7.482, 3.221, 12.148], [7.108, 8.424, 6.398], [9.96, 8.361, 11.834], [5.492, 5.781, 6.032], [1.964, 9.177, 6.269], [7.87, 9.549, 10.128], [3.856, 9.756, 12.61], [1.657, 3.068, 8.035], [7.347, 8.009, 7.958], [5.204, 6.268, 10.663], [9.144, 7.311, 9.615], [6.373, 9.893, 6.239], [2.238, 7.684, 12.151], [3.571, 6.215, 15.21], [10.48, 7.639, 10.482], [0.985, 2.749, 5.02], [1.237, 5.369, 5.147], [8.202, 1.708, 9.777], [6.233, 7.219, 5.766], [6.572, 4.59, 5.706], [0.334, 4.105, 5.718], [7.814, 1.629, 14.437], [1.949, 9.58, 16.887], [2.569, 8.037, 20.96], [0.806, 3.103, 22.775], [4.318, 6.923, 21.247], [6.064, 5.517, 20.761], [0.741, 1.429, 18.923], [4.365, 1.324, 19.114], [7.822, 0.296, 22.712], [6.052, -0.02, 18.546], [4.314, 3.107, 22.773], [0.812, 0.294, 22.718], [4.312, 1.672, 21.248], [9.329, 3.962, 16.842], [0.818, 6.92, 21.253], [9.616, 5.246, 18.61], [7.81, 3.106, 22.771], [0.893, 4.206, 18.44], [9.609, 6.695, 17.111], [3.579, 3.516, 14.758], [4.348, 6.642, 19.066], [9.56, 4.256, 22.348], [9.404, 1.461, 17.123], [6.028, 5.426, 18.649], [2.556, 0.26, 20.763], [9.537, 0.104, 18.693], [4.4, 4.087, 19.152], [7.74, 2.795, 17.511], [2.56, 4.255, 22.348], [2.538, 0.148, 18.539], [6.062, 2.788, 20.953], [0.74, 8.105, 17.632], [4.31, 5.547, 22.714], [0.808, 1.67, 21.246], [4.324, 8.355, 22.775], [7.863, 8.019, 17.47], [0.891, 1.545, 15.277], [6.063, 4.257, 22.342], [7.818, 8.356, 22.773], [6.068, 8.04, 20.952], [4.247, 7.811, 16.715], [6.103, 4.02, 17.129], [9.561, 5.516, 20.768], [2.591, 5.478, 18.713], [7.795, 9.334, 19.003], [9.571, 9.508, 22.344], [9.571, 8.038, 20.96], [6.092, 6.904, 17.09], [2.655, 1.789, 17.272], [4.305, 9.17, 15.356], [0.823, 8.353, 22.78], [6.738, 9.531, 16.75], [4.405, 2.825, 17.634], [0.689, 2.609, 16.986], [7.813, 1.672, 21.242], [6.071, 9.505, 22.343], [7.818, 6.657, 19.054], [0.774, 9.399, 19.11], [6.065, 0.263, 20.761], [7.809, 5.548, 22.72], [7.818, 6.923, 21.248], [4.314, 0.296, 22.717], [2.559, 2.784, 20.963], [9.566, 0.263, 20.757], [2.554, 5.512, 20.765], [7.876, 4.138, 18.959], [4.318, 9.399, 18.223], [0.744, 6.647, 19.161], [1.254, 4.438, 15.508], [0.812, 5.545, 22.725], [2.569, 9.506, 22.349], [7.762, 1.413, 19.062], [9.56, 2.79, 20.955], [9.574, 0.205, 15.225], [10.011, 4.119, 11.078], [5.937, 0.226, 15.116], [4.464, 5.145, 13.414], [2.434, 7.024, 17.35], [2.337, 10.124, 14.744], [9.706, 5.469, 15.142], [0.396, 9.199, 14.145], [6.494, 7.082, 10.083], [8.761, 7.583, 14.292], [1.593, 2.964, 13.616], [3.942, 0.946, 11.24], [9.563, 9.26, 17.084], [5.98, 1.492, 17.072], [3.244, 4.47, 17.093]]}, "run_times": ["melt and quench of 2 cells with the learned potential PET-MAD, 64 runs (159 atoms): 2,047 to 5,089 s each on 4 vCPUs (AMD EPYC, Intel Xeon).", "r²SCAN relaxation, 128 runs (159 atoms): 94 to 1,174 s each on 16 vCPUs (AMD EPYC, Intel Xeon).", "HSE06 single point, 4 runs (159 atoms): 416 to 817 s each on 16 vCPUs (AMD EPYC, Intel Xeon)."]}